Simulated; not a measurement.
{"formula": "Na2Sn(OH)6", "space_group": "R-3", "property": "Seebeck coefficient against doping and temperature", "of": {"carriers": "electrons"}, "method": {"name": "Boltzmann equation at a constant relaxation time, on HSE06's bands with spin–orbit coupling, as our own script fitted them to its levels and r²SCAN's", "program": "The DFT code and BoltzTraP2 26.3.1", "known_error": "In our only tests with gaps over 1 eV in r²SCAN, on three oxides and TiCoSb, whose gaps reach 2.2 eV, it fell short of all 14 measured coefficients, typically by a third."}, "notes": ["BoltzTraP2 interpolated the bands from 130 k-points that symmetry leaves distinct, and misses further points near the edges by about 2 meV.", "Each mass is that of one parabolic band with as many electrons and the same conductivity or Seebeck coefficient.", "The values without an axis are for grains of all orientations side by side.", "While one sign of carrier conducts, the coefficient depends on how the relaxation time changes with energy, and not on its length. The second set of values has scattering in proportion to the density of states, which in doped crystals missed measurements by more, nearly always falling short, and sometimes had the wrong sign.", "The highest power factor is sought among the dopings of 10¹⁷ to 10²¹ per cm³ that give the coefficient the carriers' own sign, and leave the Fermi level within 0.5 eV of the gap.", "Doping only moves the Fermi level in the static crystal's bands, which is crude at 10²¹ per cm³. Phonon drag and polarons are left out, and whether the crystal can be so doped or so heated isn't calculated.", "The remaining notes are on the crystal's structure and ground state.", "A real form can lie above another if it is made at high pressure or temperature. DFT can also misrank two forms, as r²SCAN puts rutile above anatase, and hcp Co above bcc.", "The gap in r²SCAN+rVV10 is typically 20 to 30% too narrow, by our tests."], "caution": "Some of these results are doubtful; see the notes after them.", "structure": {"cell": {"a": 5.875, "c": 13.922}, "sites": [["Na", "6c", 0, 0, 0.333], ["Sn", "3a", 0, 0, 0], ["O", "18f", 0.0373, 0.3724, 0.7479], ["H", "18f", 0.0937, 0.7057, 0.519]], "relaxed_in": "r²SCAN+rVV10", "starting_structure": "a calculated one from the Materials Project"}, "values": {"net_doping_per_cm3": [1e+18, 1e+19, 1e+20, 1e+21], "seebeck_coefficient_microvolt_per_K": {"300 K": [-391, -202, -63, null], "600 K": [-481, -286, -115, null], "900 K": [-535, -338, -156, null]}, "seebeck_coefficient_with_scattering_by_density_of_states_microvolt_per_K": {"300 K": [-342, -160, -40, null], "600 K": [-433, -240, -80, null], "900 K": [-485, -290, -115, null]}, "seebeck_coefficient_by_axis_microvolt_per_K": {"a": {"300 K": [-391, -201, -62, null], "600 K": [-481, -286, -115, null], "900 K": [-534, -337, -155, null]}, "c": {"300 K": [-392, -202, -63, null], "600 K": [-482, -287, -116, null], "900 K": [-536, -339, -157, null]}}, "conductivity_over_relaxation_time_1e18_per_ohm_m_s": {"300 K": [0.062, 0.61, 5.9, null], "600 K": [0.06, 0.6, 5.8, null], "900 K": [0.059, 0.59, 5.7, null]}, "conductivity_over_relaxation_time_by_axis_1e18_per_ohm_m_s": {"a": {"300 K": [0.064, 0.63, 6.1, null], "600 K": [0.062, 0.62, 6.0, null], "900 K": [0.06, 0.6, 5.9, null]}, "c": {"300 K": [0.057, 0.57, 5.6, null], "600 K": [0.056, 0.56, 5.5, null], "900 K": [0.055, 0.55, 5.4, null]}}, "fermi_level_above_the_conduction_band_bottom_eV": {"300 K": [-0.05, 0.02, 0.17, null], "600 K": [-0.16, -0.03, 0.15, null], "900 K": [-0.29, -0.1, 0.13, null]}, "conductivity_mass_in_electron_masses": {"300 K": [0.46, 0.46, 0.48, null], "600 K": [0.47, 0.47, 0.48, null], "900 K": [0.48, 0.48, 0.49, null]}, "seebeck_mass_in_electron_masses": {"300 K": [0.45, 0.45, 0.46, null], "600 K": [0.45, 0.46, 0.46, null], "900 K": [0.46, 0.46, 0.46, null]}, "highest_power_factor_over_relaxation_time_1e10_W_per_m_K2_s": {"300 K": 2.8, "600 K": 7.8, "900 K": 14}, "doping_at_that_power_factor_per_cm3": {"300 K": 3e+19, "600 K": 8e+19, "900 K": 1e+20}, "seebeck_coefficient_at_that_power_factor_microvolt_per_K": {"300 K": -130, "600 K": -132, "900 K": -135}, "gap_of_these_bands_eV": 5.45}, "ground_state": {"method": "r²SCAN+rVV10", "program": "dft", "energy_above_hull_meV_per_atom": 8, "magnetic_order": "none"}, "notes_on_the_results": {"notes": ["The bands are r²SCAN's, corrected by a fit to HSE06's own levels at 54 k-points. Near the edges the fit misses a point that is left out of it by about 4 meV, on average.", "The bands have a gap of 5.45 eV, against a gap of 4.26 eV in r²SCAN with spin–orbit coupling.", "Within 0.3 eV of their bottom, the conduction bands have minima at Γ (one valley).", "A null Seebeck coefficient at one doping is where the Fermi level would lie over 0.5 eV beyond the gap, which wasn't calculated.", "The remaining notes are on the crystal's structure and ground state.", "The crystal's relaxation moved far from the starting structure.", "The crystal lies 8 meV per atom above another structure of this formula, one from OQMD in space group P-3."]}, "run_times": {"this_property": ["r²SCAN single point, 2 runs (15 atoms): 5 s (4×4×4 k-mesh) and 10 s (7×7×7 k-mesh) on 4 vCPUs (AMD EPYC).", "r²SCAN single point with band energies, 2 runs (15 atoms, 4×4×4 k-mesh): 6 s (bands at 25 k-points) and 9 s (bands at 81 k-points) on 4 vCPUs (AMD EPYC).", "r²SCAN+SOC single point with band energies, 5 runs (15 atoms, 4×4×4 k-mesh): from 6 s (bands at 14 k-points) to 13 s (bands at 68 k-points) on 16 vCPUs (Intel Xeon), summing to 41 s.", "Gaussian-process model of a hybrid's correction to the bands, 3 runs: 1 to 2 s each on 4 vCPUs, summing to 5 s.", "HSE06+SOC single point with band energies, 2 runs (15 atoms, 3×3×3 k-mesh, light settings): 53 s (bands at 20 k-points) and 92 s (bands at 28 k-points) on 16 vCPUs (Intel Xeon).", "BoltzTraP2, band interpolation and Boltzmann transport (15 atoms, 9 bands, 130 irreducible k-points): 7 s on 4 vCPUs (AMD EPYC).", "BoltzTraP2, band interpolation and search for valleys (15 atoms, 9 bands, 130 irreducible k-points): 3 s on 4 vCPUs (AMD EPYC).", "Together these used 53 vCPU-minutes."]}}